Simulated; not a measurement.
{"formula": "LaMnNi4", "space_group": "Cmmm", "property": "electric field gradients and quadrupole couplings", "method": {"name": "r²SCAN", "program": "our DFT code", "known_error": "In our tests on 74 crystals, none a known magnet or with a U, 83 quadrupole couplings lay typically 10% from the measured ones, but small ones can be far off, and in four salts with nearly degenerate d orbitals Fe's Mössbauer splittings were mostly 1.6 to 3 times too large."}, "notes": ["The gradients are for atoms at rest. Vzz is the tensor's principal value of largest size. A coupling is the size of eQVzz/h, for the isotope's tabulated quadrupole moment Q (Stone, IAEA, INDC(NDS)-0833, 2021). A site's number counts its element's sites in the structure's order.", "The gradients are those of the magnetic state, whose order, uneven filling of the orbitals or slight distortion can give a site a gradient or an asymmetry that the structure's symmetry forbids. Where it makes a site's atoms differ, the largest is given. An NQR line leaves out the hyperfine field of that order, which would split it.", "The remaining notes are on the crystal's structure and ground state.", "r²SCAN can give a metal moments that are too large, or that the real one lacks, and can choose the wrong order."], "caution": "Some of these results are doubtful; see the notes after them.", "values": {"sites": {"La": {"Vzz_1e21_V_per_m2": 7.2, "asymmetry": 0.1, "isotope": "139La", "quadrupole_coupling_size_MHz": 35.8, "highest_NQR_line_MHz": 7.67}, "Mn": {"Vzz_1e21_V_per_m2": 7.24, "asymmetry": 0.94, "Vzz_axis": "along a", "isotope": "55Mn", "quadrupole_coupling_size_MHz": 57.8, "highest_NQR_line_MHz": 15.4}, "Ni1": {"Vzz_1e21_V_per_m2": 2.17, "asymmetry": 0.49, "isotope": "61Ni", "quadrupole_coupling_size_MHz": 8.51, "highest_NQR_line_MHz": 4.43}, "Ni2": {"Vzz_1e21_V_per_m2": -2.07, "asymmetry": 0.34, "isotope": "61Ni", "quadrupole_coupling_size_MHz": 8.12, "highest_NQR_line_MHz": 4.14}}}, "structure": {"cell": {"a": 5.062, "b": 8.678, "c": 4.034}, "sites": [["La", "2a", 0, 0, 0], ["Mn", "2c", 0.5, 0, 0.5], ["Ni", "4f", 0.25, 0.25, 0.5], ["Ni", "4i", 0, 0.3231, 0]], "relaxed_in": "r²SCAN", "starting_structure": "a guess, made by putting other elements into another crystal's structure, and relaxing or resizing it with learned potentials"}, "ground_state": {"method": "r²SCAN", "program": "our DFT code", "energy_above_hull_meV_per_atom": 19, "magnetic_order": "ferromagnetic"}, "notes_on_the_results": {"notes": ["By Löwdin's projections, Mn's d orbitals hold 5.60 electrons, and dxy + dx²−y² − (dxz + dyz)/2 − dz² is +0.07, with z along the axis of Vzz. These counts move charge from anions to cations, so they compare only between sites with like neighbours, and to about 0.03 electron. A positive imbalance makes Vzz more positive, but uneven p orbitals, which aren't counted, often outweigh it.", "The gradient at Ni1 and Ni2 is less sure than the known error says. In our repeats of gradients over 0.3 × 10²¹ V/m² that passed our other checks, our DFT code's and VASP's sizes differed by over a quarter at 17 of 48 sites of Ni and 12 of 44 of Ir, against 4% of all others.", "At La, Ni1 and Ni2, a coarser mesh of k-points may change the gradient by up to a quarter, or by 0.04 × 10²¹ V/m² where it is small.", "Where the asymmetry is near 1, Vzz's sign and axis say little."]}, "run_times": {"this_property": ["Our DFT code, r²SCAN single point with electric field gradients, 2 runs (6 atoms, spin-polarised): 50 s (2,048 k-points) and 84 s (4,400 k-points) on 16 vCPUs (AMD EPYC).", "Our DFT code, r²SCAN single point (6 atoms, 960 k-points, spin-polarised): 94 s on 4 vCPUs (AMD EPYC).", "Together these used 42 vCPU-minutes."]}}